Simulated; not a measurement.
{"formula": "TiO(SO4)", "space_group": "C2/c", "property": "phonon spectrum", "method": {"name": "harmonic phonons by finite displacements in r²SCAN", "program": "Our DFT code for the forces and phonopy 4.13 for the interpolation, with our own scripts for the force constants and sums", "known_error": "In our tests of r²SCAN, 11 of 136 crystals with a measured structure had an imaginary mode, and in 7 crystals whose lowest mode was at 20i to 73i cm⁻¹, VASP's lay within 9 cm⁻¹ of it."}, "notes": ["The force constants are from frozen waves at 6 distinct wavevectors, on a superlattice that is at least 10 Å across.", "The LO–TO splitting is from Born charges and ε∞ found by perturbation theory in our DFT code with r²SCAN.", "The optical frequencies at Γ are without the shift of the longitudinal modes.", "The zone's boundary is listed only where a wave doubles the cell.", "A negative frequency is an imaginary one.", "Wavevectors q are in the reciprocal axes of the conventional cell. After ≡ comes the shortest equivalent one.", "The remaining notes are on the crystal's structure and ground state.", "In a wide-gap oxide of Ti, V, Nb, Ta, Mo or W, the gap in r²SCAN is typically 0 to 15% below the measured edge of absorption, by our tests."], "caution": "Some of these results are doubtful; see the notes after them.", "values": {"has_imaginary_modes": true, "most_imaginary_frequency_cm-1": -38, "most_imaginary_at": "Γ", "highest_frequency_cm-1": 1326, "optical_frequencies_at_gamma_cm-1": [-38, 78, 85, 85, 99, 114, 115, 139, 143, 149, 150, 167, 176, 186, 211, 215, 216, 216, 218, 233, 236, 250, 251, 256, 256, 259, 278, 285, 288, 292, 298, 305, 328, 340, 342, 349, 359, 371, 418, 420, 420, 421, 424, 432, 484, 488, 491, 491, 554, 561, 578, 584, 591, 592, 622, 633, 634, 641, 644, 646, 648, 656, 746, 826, 832, 998, 1005, 1016, 1025, 1043, 1047, 1067, 1071, 1074, 1099, 1117, 1128, 1189, 1208, 1237, 1282], "highest_longitudinal_frequency_at_gamma_cm-1": 1326, "frequencies_at_zone_boundary_cm-1": {"q = (1, 0, 0) ≡ (0, 1, 0)": [-32, 71, 77, 84, 90, 90, 95, 115, 117, 127, 129, 141, 152, 159, 164, 168, 183, 195, 195, 209, 220, 221, 227, 237, 240, 246, 249, 269, 270, 272, 276, 281, 284, 295, 319, 330, 330, 343, 354, 395, 396, 418, 425, 428, 429, 436, 448, 484, 484, 494, 500, 538, 576, 578, 584, 589, 591, 620, 632, 633, 634, 646, 648, 656, 657, 779, 799, 847, 1009, 1015, 1022, 1029, 1040, 1048, 1070, 1074, 1081, 1115, 1125, 1164, 1185, 1222, 1238, 1325], "q = (1/2, 1/2, 1/2)": [5, 70, 73, 88, 108, 111, 118, 133, 139, 143, 149, 150, 157, 166, 169, 182, 182, 197, 205, 217, 217, 230, 235, 240, 246, 254, 255, 268, 268, 273, 275, 280, 283, 294, 303, 327, 329, 342, 343, 374, 399, 406, 413, 418, 427, 429, 446, 482, 491, 496, 508, 533, 568, 580, 583, 586, 607, 625, 634, 634, 638, 644, 647, 655, 661, 744, 768, 837, 1005, 1014, 1043, 1048, 1050, 1056, 1066, 1080, 1081, 1105, 1181, 1190, 1196, 1200, 1245, 1255], "q = (0, 0, 1/2)": [51, 51, 71, 71, 98, 98, 99, 99, 128, 128, 137, 137, 147, 147, 163, 163, 204, 204, 214, 214, 235, 235, 244, 244, 248, 248, 258, 258, 277, 277, 284, 284, 295, 295, 309, 309, 341, 341, 380, 380, 409, 409, 427, 427, 435, 435, 484, 484, 491, 491, 536, 536, 576, 576, 591, 591, 623, 623, 638, 638, 643, 643, 654, 654, 730, 730, 830, 830, 1000, 1000, 1022, 1022, 1056, 1056, 1071, 1071, 1097, 1097, 1122, 1122, 1219, 1219, 1274, 1274], "q = (1/2, 1/2, 0)": [71, 78, 86, 100, 106, 109, 124, 135, 137, 150, 152, 156, 168, 170, 174, 179, 190, 205, 206, 210, 211, 227, 233, 244, 252, 253, 256, 257, 272, 272, 281, 281, 285, 295, 296, 304, 334, 338, 369, 378, 410, 413, 415, 430, 432, 438, 472, 474, 485, 486, 530, 533, 569, 577, 587, 592, 618, 626, 626, 632, 634, 644, 648, 651, 654, 659, 813, 830, 1003, 1013, 1046, 1047, 1051, 1053, 1077, 1078, 1079, 1107, 1185, 1188, 1195, 1200, 1235, 1259], "q = (1, 0, 1/2) ≡ (0, 1, 1/2)": [76, 76, 84, 84, 99, 99, 113, 113, 127, 127, 135, 135, 153, 153, 157, 157, 188, 188, 207, 207, 226, 226, 232, 232, 248, 248, 257, 257, 265, 265, 281, 281, 295, 295, 307, 307, 329, 329, 399, 399, 416, 416, 428, 428, 433, 433, 482, 482, 496, 496, 548, 548, 578, 578, 582, 582, 611, 611, 632, 632, 638, 638, 648, 648, 660, 660, 840, 840, 1013, 1013, 1022, 1022, 1059, 1059, 1065, 1065, 1096, 1096, 1140, 1140, 1197, 1197, 1291, 1291]}, "dispersion_cm-1": {"(ζ, 0, 0)": {"ζ = 0": [0, 0, 0, 78, 79, 85, 85, 99, 114, 115, 139, 143, 149, 155, 167, 184, 186, 214, 215, 216, 216, 218, 233, 248, 250, 256, 256, 259, 276, 278, 285, 292, 298, 305, 328, 340, 341, 342, 349, 364, 417, 418, 420, 421, 424, 432, 443, 484, 491, 491, 513, 554, 573, 578, 584, 591, 622, 626, 634, 638, 641, 644, 648, 648, 656, 746, 826, 832, 1005, 1016, 1025, 1028, 1043, 1048, 1067, 1071, 1099, 1117, 1128, 1178, 1208, 1222, 1237, 1282], "ζ = 1/2*": [73, 75, 86, 105, 107, 107, 122, 138, 141, 145, 148, 153, 164, 173, 184, 186, 187, 196, 208, 208, 221, 222, 234, 246, 247, 249, 263, 263, 270, 272, 279, 283, 285, 286, 301, 305, 333, 339, 375, 375, 411, 411, 420, 426, 428, 436, 473, 473, 485, 486, 529, 535, 571, 573, 587, 593, 624, 625, 625, 631, 634, 642, 650, 651, 657, 657, 814, 829, 1007, 1008, 1045, 1047, 1049, 1054, 1076, 1077, 1083, 1105, 1189, 1190, 1191, 1200, 1234, 1259], "ζ = 1": [-32, 71, 77, 84, 90, 90, 95, 115, 117, 127, 129, 141, 152, 159, 164, 168, 183, 195, 195, 209, 220, 221, 227, 237, 240, 246, 249, 269, 270, 272, 276, 281, 284, 295, 319, 330, 330, 343, 354, 395, 396, 418, 425, 428, 429, 436, 448, 484, 484, 494, 500, 538, 576, 578, 584, 589, 591, 620, 632, 633, 634, 646, 648, 656, 657, 779, 799, 847, 1009, 1015, 1022, 1029, 1040, 1048, 1070, 1074, 1081, 1115, 1125, 1164, 1185, 1222, 1238, 1325]}, "(0, ζ, 0)": {"ζ = 0": [-38, 0, 0, 0, 78, 85, 85, 99, 114, 115, 140, 143, 149, 150, 167, 176, 188, 211, 216, 216, 216, 233, 236, 243, 251, 251, 256, 258, 259, 278, 285, 288, 295, 298, 305, 332, 340, 349, 359, 371, 413, 418, 420, 421, 424, 424, 432, 484, 488, 491, 503, 557, 561, 579, 584, 591, 592, 622, 633, 634, 643, 644, 646, 648, 656, 820, 826, 832, 998, 1016, 1025, 1025, 1043, 1047, 1067, 1073, 1074, 1117, 1128, 1172, 1189, 1208, 1237, 1326], "ζ = 1/2*": [-25, 38, 60, 82, 82, 86, 97, 107, 111, 115, 124, 143, 147, 161, 163, 171, 181, 203, 208, 214, 221, 230, 233, 237, 242, 250, 253, 262, 267, 277, 277, 290, 291, 296, 312, 327, 332, 346, 355, 384, 403, 419, 424, 426, 428, 429, 439, 484, 487, 492, 502, 549, 569, 580, 581, 590, 592, 621, 632, 634, 638, 643, 649, 653, 657, 802, 807, 842, 1004, 1016, 1023, 1028, 1042, 1047, 1069, 1073, 1078, 1116, 1126, 1167, 1186, 1216, 1238, 1326], "ζ = 1": [-32, 71, 77, 84, 90, 90, 95, 115, 117, 127, 129, 141, 152, 159, 164, 168, 183, 195, 195, 209, 220, 221, 227, 237, 240, 246, 249, 269, 270, 272, 276, 281, 284, 295, 319, 330, 330, 343, 354, 395, 396, 418, 425, 428, 429, 436, 448, 484, 484, 494, 500, 538, 576, 578, 584, 589, 591, 620, 632, 633, 634, 646, 648, 656, 657, 779, 799, 847, 1009, 1015, 1022, 1029, 1040, 1048, 1070, 1074, 1081, 1115, 1125, 1164, 1185, 1222, 1238, 1325]}, "(0, 0, ζ)": {"ζ = 0": [0, 0, 0, 78, 85, 85, 99, 114, 115, 139, 140, 143, 149, 166, 167, 186, 199, 215, 216, 216, 218, 233, 236, 244, 250, 256, 256, 259, 268, 278, 285, 292, 298, 298, 305, 328, 340, 342, 349, 371, 412, 418, 420, 421, 424, 432, 484, 484, 491, 491, 533, 554, 577, 578, 584, 591, 622, 633, 634, 641, 644, 646, 648, 656, 718, 746, 826, 832, 998, 1005, 1016, 1025, 1043, 1067, 1071, 1071, 1096, 1099, 1117, 1128, 1208, 1237, 1259, 1282], "ζ = 1/4*": [29, 37, 58, 70, 83, 91, 99, 113, 118, 135, 137, 143, 145, 162, 163, 176, 200, 208, 214, 216, 228, 236, 237, 245, 249, 250, 256, 260, 273, 277, 282, 293, 296, 298, 301, 320, 333, 347, 366, 376, 409, 414, 422, 428, 430, 431, 484, 484, 491, 491, 532, 548, 576, 576, 588, 591, 622, 628, 636, 640, 643, 644, 651, 655, 721, 740, 828, 832, 999, 1003, 1018, 1024, 1047, 1064, 1071, 1071, 1097, 1098, 1118, 1126, 1211, 1229, 1265, 1280], "ζ = 1/2": [51, 51, 71, 71, 98, 98, 99, 99, 128, 128, 137, 137, 147, 147, 163, 163, 204, 204, 214, 214, 235, 235, 244, 244, 248, 248, 258, 258, 277, 277, 284, 284, 295, 295, 309, 309, 341, 341, 380, 380, 409, 409, 427, 427, 435, 435, 484, 484, 491, 491, 536, 536, 576, 576, 591, 591, 623, 623, 638, 638, 643, 643, 654, 654, 730, 730, 830, 830, 1000, 1000, 1022, 1022, 1056, 1056, 1071, 1071, 1097, 1097, 1122, 1122, 1219, 1219, 1274, 1274]}}, "density_of_states": {"bin_width_cm-1": 100, "percent_of_modes": [5, 16, 19, 8, 12, 7, 11, 1, 2, 0, 11, 4, 4, 0], "percent_imaginary": 0.1}, "mean_frequency_cm-1": null, "zero_point_energy_meV_per_atom": null, "vibrational_entropy_J_per_K_mol_atoms": null, "isochoric_heat_capacity_J_per_K_mol_atoms": null}, "structure": {"cell": {"a": 5.145, "b": 13.783, "c": 9.489, "beta": 89.94}, "sites": [["Ti", "4c", 0.25, 0.25, 0], ["Ti", "4e", 0, 0.0887, 0.25], ["S", "8f", 0.2499, 0.3919, 0.4331], ["O", "8f", 0.0092, 0.3481, 0.0851], ["O", "8f", 0.0515, 0.1851, 0.5912], ["O", "8f", 0.201, 0.1709, 0.1566], ["O", "8f", 0.2219, 0.0313, 0.6698], ["O", "8f", 0.2268, 0.0699, 0.4216]], "relaxed_in": "r²SCAN", "starting_structure": "a calculated one from the Materials Project"}, "ground_state": {"method": "r²SCAN", "program": "our DFT code", "energy_above_hull_meV_per_atom": 0, "magnetic_order": "none"}, "notes_on_the_results": {"notes": ["There are imaginary modes at 2 of the 6 wavevectors that were calculated. The lowest calculated mode is 38i cm⁻¹ at Γ. It has 78% of its kinetic energy on Ti and 19% on O. Ti moves furthest. So the crystal would distort at 0 K, unless zero-point motion prevents it. Heat can make such a structure stable, which harmonic phonons can't show. The interpolation between the waves goes down to 64i cm⁻¹, which may be its own error.", "The sums over the modes don't count as values, since they need every mode to be real. With every imaginary mode, which is 0.1% of all, taken as a real one of the same size, the sums over the zone give a mean frequency of 502 cm⁻¹, a zero-point energy of 93.3 meV per atom, and at 298 K an entropy of 16.0 and a heat capacity of 16.1 J/(K·mol of atoms). The lowest gap in the spectrum runs from 853 to 998 cm⁻¹.", "The dispersion's lines are in the reciprocal axes of the conventional cell, and run from Γ up to the wave that doubles the primitive cell. A point with * is interpolated, which is least sure for the lowest branches, and can make a real mode imaginary. At ζ = 0 the longitudinal modes have their shift for that direction. Here the interpolation may well make the lowest modes too soft."]}, "run_times": {"this_property": ["Our DFT code, r²SCAN single point (28 atoms, 48 k-points): 27 s on 4 vCPUs (AMD EPYC).", "Our DFT code, r²SCAN single point, 199 runs: from 10 s (28 atoms, 48 k-points) to 29 s (56 atoms, 24 k-points) on 16 vCPUs (AMD EPYC), summing to 66 min.", "Our DFT code, r²SCAN DFPT permittivity and Born charges with their ground state (28 atoms, 45 k-points, further k-points of its own for the field's response): 19 s on 16 vCPUs (AMD EPYC).", "phonopy, phonon spectrum and thermal properties from given force constants (28 atoms): 14 s on 4 vCPUs (AMD EPYC).", "phonopy, phonon density of states from given force constants (28 atoms): 6 s on 4 vCPUs (AMD EPYC).", "phonopy, phonon dispersion from given force constants (28 atoms): 2 s on 4 vCPUs (AMD EPYC).", "Together these used 18 vCPU-hours."]}}